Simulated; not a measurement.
{"formula": "Zn2NiV3O8", "space_group": "C2", "property": "a calculation that gave no result", "of": {"calculation": "magnetocrystalline anisotropy", "settings": {"functional": "r2SCAN", "self-consistent": false}}, "method": {"name": "magnetocrystalline anisotropy, for the crystal as relaxed in r²SCAN+U (U = 2.4 eV on Ni and 1 eV on V)", "program": "dft"}, "notes": ["The remaining notes are on the crystal's structure and ground state.", "The crystal's structure is within 0.1 Å of space group C2/m.", "In our tests on oxides, the gap in r²SCAN with a U missed measured ones by 0.5 eV on average, and was about as often too wide as too narrow.", "r²SCAN+U can choose the wrong magnetic order, or give one to a crystal that really has none.", "With a U, an order of the d orbitals can distort a crystal far more than it really does."], "structure": {"cell": {"a": 10.137, "b": 5.954, "c": 5.983, "beta": 125.74}, "sites": [["Zn", "4c", 0.1253, 0, 0.8684], ["Ni", "2a", 0, 0.504, 0], ["V", "2b", 0, 0.4984, 0.5], ["V", "4c", 0.2485, 0.2563, 0.5005], ["O", "4c", 0.0071, 0.2751, 0.2668], ["O", "4c", 0.0109, 0.7312, 0.2722], ["O", "4c", 0.2349, 0.5071, 0.7251], ["O", "4c", 0.2482, 0.5055, 0.2801]], "relaxed_in": "r²SCAN+U (U = 2.4 eV on Ni and 1 eV on V)", "starting_structure": "a guess, made by putting other elements into another crystal's structure, and relaxing or resizing it with learned potentials"}, "ground_state": {"method": "r²SCAN+U", "program": "dft", "energy_above_hull_meV_per_atom": 0, "magnetic_order": "antiferromagnetic"}, "notes_on_the_results": {"notes": ["The anisotropy is not settled, since the spins' response to spin–orbit coupling comes out unstable. An unstable response may be the method's fault, or the calculated collinear order may be no minimum.", "The remaining notes are on the crystal's structure and ground state.", "The crystal's relaxation began in space group R-3m with 14 atoms in the primitive cell, and didn't keep that symmetry."]}, "run_times": {"this_calculation": ["r²SCAN single point with force-theorem magnetic anisotropy, stopped by an error, 3 runs (28 atoms, 75 k-points, spin-polarised): 2.5 to 5.3 min each on 16 vCPUs (AMD EPYC), summing to 10 min."]}}